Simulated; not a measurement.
{"material": "rutile TiO₂ with 1 S for O in 8 formula units, stress-free", "wanted": "its energy against competing phases", "series": ["rutile TiO₂ with n times 1 S for O, in the lowest arrangement found, stress-free: the share changes", "rutile TiO₂ with n times 1 S for O, with its cations in a quasi-random order, stress-free: the share changes"], "method": "Plane-wave PAW DFT in VASP 6.6.1 (a patched build, r10), at 0 K and without spin, in a neutral periodic cell, Ti₈O₁₅S. It has a cutoff of 600 eV, mostly the GW potentials, a correction for Pulay stress, and 16 k-points, moved a quarter of a step off Γ. The learned potential PET-MAD searched for distortions from 34 shaken starts, and PBEsol relaxed its lowest 2 minima and went on from the lowest. Each functional relaxed the atoms and the lattice itself, and went on downhill wherever a vibration at Γ was unstable, alone or with a strain, whose stiffness was taken from the learned potential. So only distortions with this cell's period were tried. Each other phase has its own search and relaxations, in a cell and on a k-mesh of its own. The α-PbO₂-type cell had no test of its vibrations in DFT. HSE06's energies are for the r²SCAN+rVV10 structures, as PBEsol's on a fine k-mesh plus the hybrid's change from it on a coarse one.", "definitions": "A formula unit is that of the undoped host, TiO₂, with its share of any added or missing atoms. Energies have no zero-point or thermal part, and no surfaces. A cell's framework is the bonds of the cations on Ti's sites, up to 1.3 times each one's mean length. The cell counts as its phase while it keeps most of the ideal framework's bonds, gains few others, and keeps roughly its shape, so it may be tilted, distorted, or rebuilt around a dopant. Coordinations are Hoppe's effective ones.", "known_errors": ["Against measurements, where the first method is judged by marks that were set beforehand.", "The enthalpy from undoped rutile to anatase, brookite and α-PbO₂-type TiO₂, in r²SCAN+rVV10, PBEsol, the LDA and HSE06: 3 changes are off by 169%, 287%, 240% and 305% of their mean size (mark 50%); the sign is right in 0, 0, 0 and 0 of 3 (mark 100%). That misses.", "Every method here puts undoped anatase, brookite and α-PbO₂-type TiO₂ below rutile, though all three are measured to lie above it.", "In four cases, finer k-meshes moved these energies by up to 1.5 meV per formula unit (6% of that difference), and HSE06's by up to 4 meV (1% of that one).", "A doped cell is one arrangement, and not an average over them. So the arrangement, and the cell's shape, can decide the sign of a change, and of a trend with the share.", "The learned potential slightly favours polar forms. Of the first 135 cells that were searched again from another seed, two ended lower, by 1 and 4 meV per formula unit. "], "doubts": ["Some of these results are doubtful; see the notes after them."], "the anatase phase's energy over the rutile one's, in meV per formula unit": {"r²SCAN+rVV10": -2.3, "PBEsol": -46.9, "LDA": -33.5, "HSE06": -67.7, "methods_agree_on_the_sign": "yes"}, "the α-PbO₂-type phase's energy over the rutile one's, in meV per formula unit": {"r²SCAN+rVV10": -24.3, "PBEsol": -20.5, "LDA": -32.3, "HSE06": -1.7, "methods_agree_on_the_sign": "yes"}, "changes": {"from": "rutile TiO₂, stress-free", "the anatase phase's energy over the rutile one's, in meV per formula unit": {"r²SCAN+rVV10": 2.0, "PBEsol": 15.9, "LDA": 1.1, "HSE06": 23.6, "methods_agree_on_the_sign": "too close to tell"}, "the α-PbO₂-type phase's energy over the rutile one's, in meV per formula unit": {"r²SCAN+rVV10": 2.3, "PBEsol": 1.9, "LDA": -3.8, "HSE06": 4.5, "methods_agree_on_the_sign": "no"}}, "each_phase_in_r²SCAN+rVV10": {"rutile": {"space_group": "Cm", "a_b_c_A": [4.704, 4.718, 2.982], "volume_per_formula_unit_A3": 33.03, "mean_bond_A_and_coordination": {"Ti": [1.945, 5.2]}, "framework's_bonds": {"ideal": 48, "lost": 0, "new": 0}, "largest_shift_from_an_ideal_site_A": 0.34, "HSE06_gap_eV": 2.69}, "anatase": {"space_group": "P1", "a_b_c_A": [3.778, 3.849, 9.66], "volume_per_formula_unit_A3": 35.12, "mean_bond_A_and_coordination": {"Ti": [1.955, 5.6]}, "framework's_bonds": {"ideal": 48, "lost": 0, "new": 0}, "largest_shift_from_an_ideal_site_A": 0.81, "HSE06_gap_eV": 2.8}, "α-PbO₂-type": {"space_group": "P1", "a_b_c_A": [4.68, 5.605, 4.92], "volume_per_formula_unit_A3": 32.17, "mean_bond_A_and_coordination": {"Ti": [1.929, 4.9]}, "framework's_bonds": {"ideal": 48, "lost": 0, "new": 0}, "largest_shift_from_an_ideal_site_A": 0.35, "HSE06_gap_eV": 3.16}}, "notes_on_the_results": {"doubts": ["The functionals end in different forms of the α-PbO₂-type cell, whose framework's bonds number 48 in r²SCAN+rVV10, 45 in PBEsol and 49 in the LDA."]}, "run_times": ["a search with the learned potential PET-MAD, 3 runs (24 atoms): 79 to 138 s each on 16 vCPUs (AMD EPYC, Intel Xeon).", "PBEsol permittivity and Born charges by perturbation theory in Quantum ESPRESSO (24 atoms): 3,755 s on 16 vCPUs (AMD EPYC).", "PBEsol forces on displaced atoms in Quantum ESPRESSO, 3 runs (24 atoms): 695 to 995 s each on 16 vCPUs (AMD EPYC)."]}